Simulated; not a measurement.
{"formula": "Ag2HgGeS4", "space_group": "I-42m", "property": "large polarons", "method": {"name": "r²SCAN, by Fröhlich's model and Feynman's solution of it, from the band masses, the Born charges and the vibrations at Γ", "program": "dft", "known_error": "In our tests on six simple semiconductors and halides, the electrons' coupling lay within 20% of the value that follows from measurements in five (listed by Devreese, arXiv:cond-mat/0004497) and was half of it in CuCl (whose measured phonon we took from memory), and holes, edges of d or f bands and compounds of Pb, Bi or Po weren't tested."}, "notes": ["Spin–orbit coupling is left out. Where an edge is made of the levels of Hg, other than s levels, it can change that carrier's mass severalfold, and the other values change with the mass.", "Masses are in electron masses, at the polar phonons' energy from each band edge, and α is the Fröhlich coupling. The model leaves out short-range forces, which can trap a carrier whatever its α.", "Here k is in the reciprocal vectors of the cell that is given.", "The remaining notes are on the crystal's structure and ground state.", "r²SCAN puts Cu's and Ag's filled d levels too high, so such a compound's gap is typically 0.6 to 1.1 eV too narrow, and can close."], "caution": "Some of these results are doubtful; see the notes after them.", "values": {"electron_frohlich_coupling": null, "electron_polaron_binding_meV": null, "electron_polaron_mass_m_e": null, "hole_frohlich_coupling": null, "hole_polaron_binding_meV": null, "hole_polaron_mass_m_e": null, "mean_longitudinal_polar_phonon_meV": null}, "structure": {"cell": {"a": 5.627, "c": 11.701}, "sites": [["Ag", "4d", 0, 0.5, 0.25], ["Hg", "2a", 0, 0, 0], ["Ge", "2b", 0, 0, 0.5], ["S", "8i", 0.2232, 0.2232, 0.3837]], "relaxed_in": "r²SCAN", "starting_structure": "a calculated one from the Alexandria database"}, "ground_state": {"method": "r²SCAN", "program": "dft", "energy_above_hull_meV_per_atom": 11, "magnetic_order": "none"}, "notes_on_the_results": {"notes": ["A polar vibration is so soft that the coupling depends on small errors in the forces. The lowest polar one lies at 22 cm⁻¹, and its kinetic energy is 46% Ag and 45% Hg. Adding (2.5 meV)² to the square of each vibration's energy changes the coupling by more than our limit of 8%.", "ε∞ is 7.87 and ε₀ is 14.1, and 1/ε∞ − 1/ε₀, as a mean over directions, is 0.0551. The longitudinal polar modes that screen most lie between 3 and 47 meV. One mean stands for them only roughly. Of all this, only ε∞ counts as a value.", "Electrons, at Γ: the conductivity mass is 0.11, and α uses ⟨√m⟩² = 0.11. Summed over the polar modes, α is 0.56, and with a mean phonon of 18 meV the length √(ħ/2mω) is 43.2 Å. The polaron is bound by 10.3 meV, and its mass is 0.12. None of these numbers for the electrons counts as a value, since they rest on that soft vibration.", "Holes, at Γ: the conductivity mass is 0.76, and α uses ⟨√m⟩² = 0.62, over 2 bands. Summed over the polar modes, α is 1.33, and with a mean phonon of 18 meV the length √(ħ/2mω) is 18.4 Å. The polaron is bound by 24.6 meV, and its mass is 1.0. With the band's anisotropy, the coupling is taken to add to the polaron's mass as α = 1.49 would in a round band. By direction and band, the masses run from about 0.11 to 3.9 or more, so one mass stands for them only roughly. Another valley at the zone-boundary point k = (0.5, 0.5, 0.5), 0.06 eV further from the gap, is left out. None of these numbers for the holes counts as a value, since they rest on that soft vibration.", "With so narrow a calculated gap, ε∞ and a light band's mass can be far off, and the polarons' values with them.", "The remaining notes are on the crystal's structure and ground state.", "The crystal lies 11 meV per atom above another structure of this formula, one from the Materials Project in space group Pc."]}, "run_times": {"this_property": ["r²SCAN DFPT Γ-point phonons, permittivity and Born charges with their ground state (8 atoms, 200 k-points, further k-points of its own for the field's response): 83 s on 16 vCPUs (AMD EPYC).", "r²SCAN DFPT Γ-point phonons with their ground state (8 atoms, 864 k-points): 96 s on 16 vCPUs (AMD EPYC).", "r²SCAN single point with band energies, 4 runs (8 atoms, 147 k-points): from 10 s (bands at 10 k-points) to 14 s (bands at 49 k-points) on 4 vCPUs (AMD EPYC), summing to 44 s.", "Together these used 51 vCPU-minutes."]}}